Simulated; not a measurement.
{"formula": "AgSbS", "space_group": "Pnma", "property": "quasiparticle band gap", "method": {"name": "G₀W₀ from HSE06 with the DFT code's correction for the incomplete basis, without phonons or spin–orbit coupling, but for the values that name the coupling", "program": "The DFT code, with the basis correction from", "known_error": "In our tests on 27 compounds of Ag, G₀W₀ from HSE06 with the basis correction and the self-energy's diagonal alone missed 14 measured band gaps by 0.3 eV on average (by 11% in the median) and by 0.8 at worst, and was too wide in 13 and too narrow in 1. It lay from 0.01 eV above to 1.25 eV above the 13 measured optical gaps, which excitons can lower, and differed from them by 20% in the median. Spin–orbit coupling was included in 1 of those tests."}, "notes": ["For the gap with spin–orbit coupling, each band edge is moved as the coupling moves it in r²SCAN.", "Coordinates of k are in the reciprocal axes of the conventional cell."], "structure": {"cell": {"a": 12.358, "b": 4.201, "c": 6.147}, "sites": [["Ag", "4c", 0.1783, 0.25, 0.0322], ["Sb", "4c", 0.0155, 0.25, 0.3434], ["S", "4c", 0.3328, 0.25, 0.3035]], "relaxed_in": "r²SCAN+rVV10", "starting_structure": "a calculated one from the Alexandria database"}, "values": {"band_gap_eV": 1.1, "gap_type": "indirect", "valence_top_at": "Γ", "conduction_bottom_at": "zone-boundary point k = (0.5, 0, 0.5)", "least_direct_gap_eV": 1.17, "least_direct_gap_at": "Γ", "numerical_error_eV": 0.25, "quasiparticle_weight_at_valence_top": 0.77, "quasiparticle_weight_at_conduction_bottom": 0.79, "gap_between_the_same_states_in_HSE06_eV": 0.76, "gap_between_the_same_states_with_bare_exchange_eV": 5.6, "band_gap_with_spin_orbit_eV": 1.07, "gap_type_with_spin_orbit": "indirect, but nearly direct", "least_direct_gap_with_spin_orbit_eV": 1.13}, "ground_state": {"method": "r²SCAN+rVV10", "program": "dft", "energy_above_hull_meV_per_atom": 72, "band_gap_eV": 0.26, "band_gap_with_spin_orbit_eV": 0.23, "magnetic_order": "none"}, "notes_on_the_results": {"notes": ["On 48 k-points, with the screening and the empty bands cut off at 100 eV, G₀W₀'s gap is an unconverged 0.70 eV between the final edge states. Extrapolating the mesh, from 18 and 48 points, changes that by +0.04 eV. The DFT code's own correction for the incomplete basis, taken from two further runs on that finer mesh, one without it and one with it and with the program's own choice of bands and screening cutoff, changes it by +0.36 eV. The numerical error is about ±0.25 eV, mostly from the basis. The basis's share of that error isn't measured for this crystal, but is taken as 40% of the correction, and at least 0.25 eV.", "The compact d levels of Ag converge very slowly with the basis in GW, so where they form a band edge, the gap rests on the DFT code's correction for that basis, and may be off by a few tenths of an eV.", "With the coupling, r²SCAN's least direct gap is 0.30 eV. Its bands are taken not to be inverted, since the states on the gap's two sides don't exchange their weights on the elements.", "As is usual, this G₀W₀ takes only the self-energy's diagonal, and linearises the quasiparticle equation. The weights Z are from the runs without the basis correction.", "The DFT code gives the quasiparticle levels and their correction for the basis, and our own scripts extrapolate them in k-points and interpolate them onto a denser mesh of k-points."]}, "run_times": {"this_property": ["G₀W₀@HSE06 quasiparticle energies with their ground state (12 atoms, 18 k-points, 805 bands, 100 eV screening cutoff): 42 s on 16 vCPUs (AMD EPYC).", "G₀W₀@HSE06 quasiparticle energies with their ground state (12 atoms, 48 k-points, 805 bands, 100 eV screening cutoff): 53 s on 60 vCPUs (AMD EPYC).", "r²SCAN+rVV10 single point with band energies (12 atoms, 72 k-points, bands at 16 k-points): 5 s on 16 vCPUs (AMD EPYC).", "G₀W₀@HSE06 quasiparticle energies without the basis correction, with their ground state (12 atoms, 48 k-points, 805 bands, 100 eV screening cutoff): 15 min on 4 vCPUs (Intel Xeon).", "G₀W₀@HSE06 quasiparticle energies with the basis correction, with their ground state (12 atoms, 48 k-points, 487 bands, 100 eV screening cutoff): 12 min on 4 vCPUs (Intel Xeon).", "r²SCAN single point, 2 runs (12 atoms): 9 s (30 k-points) and 10 s (150 k-points) on 4 vCPUs.", "r²SCAN single point with band energies, 5 runs (12 atoms): from 8 s (60 k-points, bands at 9 k-points) to 36 s (72 k-points, bands at 101 k-points) on 4 vCPUs, summing to 78 s.", "r²SCAN+SOC single point with band energies, 2 runs (12 atoms, 60 k-points): 13 s (with a search for the band edges over many further k-points) and 22 s (bands at 9 k-points) on 16 vCPUs.", "Together these used 3.1 vCPU-hours."]}}